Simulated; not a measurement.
{"material": "amorphous Si₀.₉Mg₀.₁O₁.₉ on SiGe₃", "family": "amorphous insulators on silicon, germanium and other cubic channels", "design": {"channel": "SiGe3", "host": "Si", "guest": "Mg", "share": 0.1, "nitrogen": 0}, "what": "one periodic stack of amorphous Si₀.₉Mg₀.₁O₁.₉ and SiGe₃(001), with two interfaces", "formula": "Mg5Ge64O107Si67", "method": "A stack is periodic, with two abrupt interfaces on SiGe₃(001), and has no native oxide, interlayer, hydrogen or fixed charge. The insulator has just enough extra anions to take the electrons of the faces' cut bonds. The channel is an unstrained, ordered cell of eight atoms, and not a random alloy. The insulator was melted and quenched between the faces by the learned potential PET-MAD, with every mass set to 25 u, under restraints that keep the channel whole, its back bonds free of anions, the anions apart and the film unpolarised. Then r²SCAN relaxed it for up to about eight steps at one k-point, with the channel's inner planes held, and lined up the two sides by the potentials at their atoms. The insulator's edges are medians over 6 cells of the glass alone, which PET-MAD quenched and r²SCAN relaxed. They are from PBE0 with 1/ε∞ of exact exchange, in one snapshot of PET-MAD's zero-point and 300 K vibrations. The channel's edges are HSE06's at r²SCAN's lattice, with the valence edge raised as spin–orbit coupling raises r²SCAN's. The code is our DFT code, but for the channel's lattice and spin–orbit shift and the glass's ε∞, which are VASP's.", "check_against_measurements": {"summary": "This method failed its check, against internal photoemission from one group on 12 channels and photoemission from seven groups on silicon. Between channels, a change in the insulator's conduction edge over the channel's valence edge was 0.68 eV off (root mean square), where 0.5 was allowed and predicting no change gives 0.70. A change of insulator was 0.69 eV off for electrons, against 0.64, and 0.87 for holes, against 0.92. Without silica, both were about twice as far off as predicting no change. Against internal photoemission, the conduction edges of insulators other than silica lay 0.5 eV too low on silicon, on average, and 0.5 eV too high on germanium. Barriers for holes were 0.7 eV too high on average, and Al₂O₃'s and HfO₂'s on silicon 0.9 to 2.3 eV too high. Nine of the alloy channels weren't compared, SiGe among them. The channel's gap, which the barrier for electrons subtracts, is unchecked, as are the density, the permittivity and the bonds.", "properties": {}}, "caveats": ["The potential feels no long-range field, and it sets where the ions near the interface end up, and so the interface's dipole. Melting eight pairs again in r²SCAN moved their mean barriers by up to 0.7 eV, and the standard errors leave that out.", "A stack has a gap if r²SCAN gives it over 0.3 eV at its one k-point. The others are averaged in, and the mean is unsound if they are the majority.", "By our own rule, a cell is partly crystallised if its cations' strongest Bragg peak is over half a perfect crystal's. Glassy ones have 0.15 to 0.4 of it, and some lie between.", "The hybrid's gaps of these glasses can miss those of real films by about 2 eV either way. Silica's is 9.9 eV against a measured 8.9 (Afanas'ev and Stesmans, 2000)."], "this_stack": {"electron_barrier_ev": 4.737, "hole_barrier_ev": 3.317, "r2scan_gap_at_one_k_point_ev": 0.081}, "mean_of_all_stacks": {"electron_barrier_ev": 3.757, "hole_barrier_ev": 4.295, "percent_with_a_gap": 50.0}, "partly_crystallised": false, "strongest_bragg_peak_of_the_cations": 0.275, "mean_atom_of_the_channel_faces": {"bonds_to_insulator_anions": 2.0, "bonds_to_insulator_cations": 0.062, "bonds_along_the_face": 0.0, "share_with_under_four_bonds": 0.0}, "largest_force_left_ev_angstrom": 0.112, "quench_ps": 13.8, "structure_from_learned_potential": {"lattice_angstrom": [[11.229, 0.0, 0.0], [0.0, 11.229, 0.0], [0.0, 0.0, 32.611]], "sites_fractional": [["Ge", 0.0118, 0.0182, 0.4191], ["Ge", 0.2274, 0.2146, 0.4352], ["Ge", 0.0016, 0.5026, 0.4258], ["Ge", 0.2731, 0.8006, 0.4312], ["Ge", 0.5158, 0.9909, 0.4397], ["Ge", 0.708, 0.236, 0.4345], ["Ge", 0.4978, 0.5048, 0.4253], ["Ge", 0.7827, 0.7854, 0.4299], ["Ge", 0.3822, 0.1146, 0.3918], ["Ge", 0.3624, 0.634, 0.3889], ["Ge", 0.8591, 0.1374, 0.3879], ["Ge", 0.8806, 0.6347, 0.3852], ["Si", 0.1349, 0.3714, 0.3896], ["Si", 0.137, 0.8866, 0.3816], ["Si", 0.6291, 0.381, 0.3858], ["Si", 0.6308, 0.8847, 0.3883], ["Si", 0.2583, 0.009, 0.343], ["Si", 0.2482, 0.4996, 0.346], ["Si", 0.7494, 0.0024, 0.3446], ["Si", 0.7523, 0.504, 0.345], ["Ge", 0.0011, 0.2555, 0.3463], ["Ge", 0.0081, 0.7573, 0.3434], ["Ge", 0.4989, 0.2514, 0.3468], ["Ge", 0.503, 0.7524, 0.347], ["Ge", 0.1264, 0.1236, 0.3013], ["Ge", 0.3736, 0.3764, 0.3013], ["Ge", 0.1264, 0.6236, 0.3013], ["Ge", 0.3736, 0.8764, 0.3013], ["Ge", 0.6264, 0.1236, 0.3013], ["Ge", 0.8736, 0.3764, 0.3013], ["Ge", 0.6264, 0.6236, 0.3013], ["Ge", 0.8736, 0.8764, 0.3013], ["Ge", 0.0014, 0.9986, 0.2573], ["Ge", 0.2486, 0.2514, 0.2573], ["Ge", 0.0014, 0.4986, 0.2573], ["Ge", 0.2486, 0.7514, 0.2573], ["Ge", 0.5014, 0.9986, 0.2573], ["Ge", 0.7486, 0.2514, 0.2573], ["Ge", 0.5014, 0.4986, 0.2573], ["Ge", 0.7486, 0.7514, 0.2573], ["Ge", 0.3736, 0.1236, 0.2143], ["Ge", 0.3736, 0.6236, 0.2143], ["Ge", 0.8736, 0.1236, 0.2143], ["Ge", 0.8736, 0.6236, 0.2143], ["Si", 0.1264, 0.3764, 0.2142], ["Si", 0.1264, 0.8764, 0.2142], ["Si", 0.6264, 0.3764, 0.2142], ["Si", 0.6264, 0.8764, 0.2142], ["Si", 0.2486, 0.9986, 0.1722], ["Si", 0.2486, 0.4986, 0.1722], ["Si", 0.7486, 0.9986, 0.1722], ["Si", 0.7486, 0.4986, 0.1722], ["Ge", 0.0014, 0.2514, 0.1722], ["Ge", 0.0014, 0.7514, 0.1722], ["Ge", 0.5014, 0.2514, 0.1722], ["Ge", 0.5014, 0.7514, 0.1722], ["Ge", 0.1264, 0.1236, 0.1291], ["Ge", 0.3736, 0.3764, 0.1291], ["Ge", 0.1264, 0.6236, 0.1291], ["Ge", 0.3736, 0.8764, 0.1291], ["Ge", 0.6264, 0.1236, 0.1291], ["Ge", 0.8736, 0.3764, 0.1291], ["Ge", 0.6264, 0.6236, 0.1291], ["Ge", 0.8736, 0.8764, 0.1291], ["Ge", 0.0004, 0.9999, 0.085], ["Ge", 0.257, 0.2419, 0.0851], ["Ge", 0.0037, 0.4947, 0.0852], ["Ge", 0.2581, 0.7419, 0.0857], ["Ge", 0.5088, 0.9968, 0.0856], ["Ge", 0.7528, 0.2462, 0.0855], ["Ge", 0.5008, 0.4957, 0.0853], ["Ge", 0.762, 0.7439, 0.0851], ["Ge", 0.3794, 0.111, 0.0416], ["Ge", 0.3716, 0.608, 0.0391], ["Ge", 0.873, 0.1226, 0.0405], ["Ge", 0.8844, 0.6161, 0.0389], ["Si", 0.1277, 0.3641, 0.0462], ["Si", 0.1341, 0.8728, 0.0483], ["Si", 0.6308, 0.3729, 0.0455], ["Si", 0.6449, 0.8794, 0.0462], ["Si", 0.2624, 0.9699, 0.0025], ["Si", 0.22, 0.4916, 0.9987], ["Si", 0.7784, 0.9728, 0.9981], ["Si", 0.7264, 0.5144, 0.0031], ["Ge", 0.0065, 0.2497, 1.0], ["Ge", 0.0444, 0.7298, 0.003], ["Ge", 0.5182, 0.2374, 0.0025], ["Ge", 0.5285, 0.7365, 0.0107], ["Si", 0.9796, 0.4241, 0.5716], ["O", 0.5846, 0.2987, 0.6002], ["O", 0.8118, 0.1317, 0.6271], ["O", 0.5815, 0.6632, 0.5361], ["O", 0.7512, 0.2232, 0.8331], ["Mg", 0.8333, 0.5251, 0.8497], ["O", 0.2424, 0.409, 0.9598], ["O", 0.0332, 0.9764, 0.5169], ["Mg", 0.558, 0.66, 0.7479], ["Si", 0.9255, 0.4266, 0.7604], ["O", 0.9655, 0.7621, 0.5118], ["Si", 0.1002, 0.1321, 0.9482], ["O", 0.9326, 0.5533, 0.585], ["Si", 0.5562, 0.5489, 0.8182], ["Si", 0.5074, 0.8995, 0.6324], ["O", 0.04, 0.8922, 0.674], ["O", 0.1058, 0.1154, 0.4478], ["O", 0.426, 0.4016, 0.4571], ["Mg", 0.4811, 0.9859, 0.8615], ["O", 0.3449, 0.6823, 0.671], ["O", 0.0569, 0.5772, 0.4691], ["O", 0.9903, 0.6486, 0.8646], ["O", 0.7588, 0.0103, 0.6933], ["O", 0.1246, 0.4313, 0.5711], ["O", 0.4811, 0.2927, 0.5262], ["Si", 0.6216, 0.7411, 0.5764], ["Si", 0.182, 0.5048, 0.7492], ["O", 0.467, 0.9126, 0.6798], ["O", 0.743, 0.741, 0.4804], ["Si", 0.1624, 0.1515, 0.6683], ["O", 0.533, 0.8036, 0.9626], ["O", 0.7416, 0.5136, 0.5042], ["O", 0.373, 0.7089, 0.9157], ["O", 0.0576, 0.9231, 0.7577], ["O", 0.3964, 0.9385, 0.6037], ["O", 0.7863, 0.7214, 0.8463], ["O", 0.8917, 0.8836, 0.9875], ["O", 0.1382, 0.7009, 0.6379], ["Si", 0.8252, 0.1792, 0.7924], ["O", 0.8932, 0.2862, 0.7695], ["Si", 0.2996, 0.7356, 0.7148], ["O", 0.2353, 0.4845, 0.6565], ["O", 0.674, 0.49, 0.8332], ["O", 0.349, 0.0086, 0.8243], ["O", 0.6225, 0.9016, 0.8459], ["O", 0.5688, 0.323, 0.8771], ["O", 0.0543, 0.45, 0.7358], ["Si", 0.6474, 0.7658, 0.8468], ["Si", 0.4747, 0.3665, 0.9115], ["Si", 0.0869, 0.6915, 0.4972], ["O", 0.1521, 0.075, 0.7095], ["O", 0.8747, 0.4165, 0.8934], ["O", 0.9178, 0.762, 0.6235], ["Si", 0.4034, 0.1061, 0.7951], ["O", 0.0838, 0.8934, 0.5931], ["Si", 0.0866, 0.006, 0.5619], ["O", 0.4133, 0.9511, 0.9132], ["Si", 0.5799, 0.3172, 0.6504], ["Si", 0.4772, 0.9146, 0.7292], ["O", 0.0132, 0.0265, 0.9325], ["O", 0.6132, 0.124, 0.983], ["Si", 0.3126, 0.3855, 0.6809], ["O", 0.4084, 0.1612, 0.5858], ["O", 0.1544, 0.6399, 0.5367], ["O", 0.8874, 0.4135, 0.4472], ["O", 0.2097, 0.068, 0.9716], ["Si", 0.9185, 0.7677, 0.8605], ["O", 0.1394, 0.6067, 0.9929], ["O", 0.6146, 0.896, 0.7432], ["O", 0.9091, 0.9005, 0.4504], ["O", 0.2404, 0.2652, 0.6775], ["O", 0.4424, 0.5586, 0.8511], ["Si", 0.6882, 0.1294, 0.939], ["O", 0.2377, 0.8625, 0.7114], ["O", 0.4949, 0.5081, 0.776], ["Si", 0.9633, 0.8924, 0.9418], ["O", 0.5782, 0.9519, 0.4883], ["Si", 0.4083, 0.8351, 0.9386], ["O", 0.7276, 0.1097, 0.7638], ["O", 0.5366, 0.7651, 0.616], ["O", 0.0045, 0.112, 0.5797], ["O", 0.3863, 0.8906, 0.4509], ["O", 0.6366, 0.6237, 0.005], ["O", 0.315, 0.4599, 0.5257], ["O", 0.9417, 0.4915, 0.8037], ["Si", 0.7028, 0.0804, 0.6546], ["O", 0.6443, 0.8735, 0.5597], ["O", 0.1464, 0.2288, 0.9165], ["O", 0.4212, 0.7765, 0.7405], ["O", 0.7743, 0.243, 0.9395], ["O", 0.5883, 0.1411, 0.4437], ["O", 0.5913, 0.6982, 0.8875], ["O", 0.2708, 0.257, 0.4856], ["Si", 0.6592, 0.981, 0.5276], ["Si", 0.743, 0.5191, 0.6913], ["Si", 0.2555, 0.617, 0.6385], ["O", 0.2971, 0.4307, 0.7284], ["Si", 0.8265, 0.4017, 0.4923], ["O", 0.6141, 0.1868, 0.6694], ["O", 0.2099, 0.4902, 0.7969], ["O", 0.2322, 0.077, 0.6336], ["Si", 0.2131, 0.36, 0.9116], ["O", 0.4872, 0.2968, 0.9547], ["O", 0.3201, 0.8558, 0.9801], ["O", 0.1416, 0.4508, 0.8865], ["O", 0.5713, 0.608, 0.4572], ["O", 0.747, 0.2819, 0.4854], ["Si", 0.3737, 0.3514, 0.4999], ["O", 0.4484, 0.364, 0.6661], ["O", 0.3516, 0.2329, 0.7856], ["O", 0.9278, 0.3889, 0.5268], ["O", 0.0676, 0.7995, 0.9548], ["O", 0.3454, 0.3332, 0.8937], ["Si", 0.6219, 0.2057, 0.8542], ["O", 0.2079, 0.6437, 0.7358], ["O", 0.652, 0.6184, 0.7042], ["O", 0.9314, 0.3241, 0.6029], ["O", 0.6223, 0.987, 0.6289], ["O", 0.5321, 0.1374, 0.8238], ["O", 0.82, 0.471, 0.7303], ["Si", 0.4719, 0.6205, 0.8951], ["O", 0.4324, 0.0339, 0.7505], ["Si", 0.9207, 0.8983, 0.5022], ["O", 0.9356, 0.372, 0.9749], ["O", 0.76, 0.0076, 0.9499], ["O", 0.8947, 0.8428, 0.903], ["O", 0.0272, 0.1818, 0.6556], ["Si", 0.5282, 0.2132, 0.5645], ["O", 0.1768, 0.7805, 0.4737], ["Si", 0.2243, 0.5275, 0.556], ["O", 0.9721, 0.8629, 0.8283], ["Si", 0.7318, 0.9812, 0.7411], ["Si", 0.8549, 0.635, 0.6158], ["Mg", 0.3622, 0.3978, 0.7869], ["O", 0.7325, 0.6665, 0.5931], ["O", 0.7406, 0.4695, 0.9572], ["O", 0.2258, 0.04, 0.5563], ["Si", 0.1164, 0.9374, 0.7135], ["O", 0.3015, 0.5895, 0.5926], ["O", 0.8415, 0.567, 0.6584], ["Si", 0.3172, 0.0546, 0.5945], ["Si", 0.9485, 0.9439, 0.7889], ["Mg", 0.0868, 0.5256, 0.8391], ["O", 0.8038, 0.9684, 0.5183], ["O", 0.4899, 0.5055, 0.9249], ["Si", 0.0481, 0.8131, 0.6323], ["O", 0.5874, 0.6933, 0.8073], ["O", 0.8321, 0.9014, 0.7632], ["O", 0.6781, 0.4083, 0.6668], ["O", 0.9271, 0.0804, 0.8037], ["Si", 0.6586, 0.6291, 0.4956], ["Si", 0.8377, 0.3755, 0.9367], ["O", 0.6267, 0.1145, 0.8948], ["O", 0.6191, 0.1081, 0.5486], ["Si", 0.9413, 0.1862, 0.6162]]}, "structure_after_r2scan": {"lattice_angstrom": [[11.229, 0.0, 0.0], [0.0, 11.229, 0.0], [0.0, 0.0, 32.611]], "sites_fractional": [["Ge", 0.0066, 0.0161, 0.4179], ["Ge", 0.2185, 0.2167, 0.4343], ["Ge", 0.9939, 0.5038, 0.4249], ["Ge", 0.2626, 0.7967, 0.4296], ["Ge", 0.5096, 0.9888, 0.4379], ["Ge", 0.7057, 0.2364, 0.4325], ["Ge", 0.4907, 0.5029, 0.4249], ["Ge", 0.7761, 0.785, 0.4287], ["Ge", 0.375, 0.1186, 0.3919], ["Ge", 0.3581, 0.6317, 0.3885], ["Ge", 0.8562, 0.1368, 0.3874], ["Ge", 0.8753, 0.6359, 0.3845], ["Si", 0.1278, 0.3727, 0.3893], ["Si", 0.1312, 0.8847, 0.3805], ["Si", 0.6242, 0.3821, 0.3857], ["Si", 0.626, 0.8829, 0.3873], ["Si", 0.2565, 0.0077, 0.3433], ["Si", 0.2459, 0.4979, 0.3456], ["Si", 0.7478, 0.0008, 0.3445], ["Si", 0.7497, 0.5025, 0.3448], ["Ge", 0.9994, 0.2532, 0.3459], ["Ge", 0.005, 0.7552, 0.3426], ["Ge", 0.4972, 0.25, 0.3466], ["Ge", 0.5002, 0.7498, 0.3467], ["Ge", 0.1264, 0.1236, 0.3013], ["Ge", 0.3736, 0.3764, 0.3013], ["Ge", 0.1264, 0.6236, 0.3013], ["Ge", 0.3736, 0.8764, 0.3013], ["Ge", 0.6264, 0.1236, 0.3013], ["Ge", 0.8736, 0.3764, 0.3013], ["Ge", 0.6264, 0.6236, 0.3013], ["Ge", 0.8736, 0.8764, 0.3013], ["Ge", 0.0014, 0.9986, 0.2573], ["Ge", 0.2486, 0.2514, 0.2573], ["Ge", 0.0014, 0.4986, 0.2573], ["Ge", 0.2486, 0.7514, 0.2573], ["Ge", 0.5014, 0.9986, 0.2573], ["Ge", 0.7486, 0.2514, 0.2573], ["Ge", 0.5014, 0.4986, 0.2573], ["Ge", 0.7486, 0.7514, 0.2573], ["Ge", 0.3736, 0.1236, 0.2143], ["Ge", 0.3736, 0.6236, 0.2143], ["Ge", 0.8736, 0.1236, 0.2143], ["Ge", 0.8736, 0.6236, 0.2143], ["Si", 0.1264, 0.3764, 0.2142], ["Si", 0.1264, 0.8764, 0.2142], ["Si", 0.6264, 0.3764, 0.2142], ["Si", 0.6264, 0.8764, 0.2142], ["Si", 0.2486, 0.9986, 0.1722], ["Si", 0.2486, 0.4986, 0.1722], ["Si", 0.7486, 0.9986, 0.1722], ["Si", 0.7486, 0.4986, 0.1722], ["Ge", 0.0014, 0.2514, 0.1722], ["Ge", 0.0014, 0.7514, 0.1722], ["Ge", 0.5014, 0.2514, 0.1722], ["Ge", 0.5014, 0.7514, 0.1722], ["Ge", 0.1264, 0.1236, 0.1291], ["Ge", 0.3736, 0.3764, 0.1291], ["Ge", 0.1264, 0.6236, 0.1291], ["Ge", 0.3736, 0.8764, 0.1291], ["Ge", 0.6264, 0.1236, 0.1291], ["Ge", 0.8736, 0.3764, 0.1291], ["Ge", 0.6264, 0.6236, 0.1291], ["Ge", 0.8736, 0.8764, 0.1291], ["Ge", 0.9993, 0.9994, 0.0848], ["Ge", 0.2569, 0.2404, 0.0851], ["Ge", 0.0042, 0.4935, 0.085], ["Ge", 0.2582, 0.7407, 0.0851], ["Ge", 0.509, 0.9957, 0.0854], ["Ge", 0.7525, 0.2453, 0.0855], ["Ge", 0.4999, 0.4962, 0.0854], ["Ge", 0.7626, 0.7418, 0.0845], ["Ge", 0.3775, 0.1084, 0.0402], ["Ge", 0.3706, 0.6061, 0.0372], ["Ge", 0.8697, 0.1203, 0.039], ["Ge", 0.8825, 0.6111, 0.037], ["Si", 0.1253, 0.3603, 0.0453], ["Si", 0.1303, 0.8701, 0.0473], ["Si", 0.6277, 0.3716, 0.0457], ["Si", 0.6409, 0.8743, 0.0449], ["Si", 0.2586, 0.9661, 0.0017], ["Si", 0.2165, 0.4866, 0.9976], ["Si", 0.7745, 0.9671, 0.9973], ["Si", 0.7214, 0.5083, 0.0018], ["Ge", 0.0055, 0.2456, 0.9988], ["Ge", 0.0442, 0.7252, 0.0018], ["Ge", 0.5145, 0.2393, 0.0022], ["Ge", 0.5285, 0.7312, 0.0081], ["Si", 0.9655, 0.4254, 0.5697], ["O", 0.5667, 0.2988, 0.5994], ["O", 0.7913, 0.1359, 0.6258], ["O", 0.5697, 0.6683, 0.5345], ["O", 0.741, 0.2188, 0.8312], ["Mg", 0.8148, 0.5228, 0.8482], ["O", 0.2355, 0.4046, 0.9582], ["O", 0.0178, 0.9795, 0.5153], ["Mg", 0.5434, 0.6602, 0.7451], ["Si", 0.9074, 0.4219, 0.7584], ["O", 0.9538, 0.7636, 0.5096], ["Si", 0.0965, 0.126, 0.9476], ["O", 0.9149, 0.554, 0.5819], ["Si", 0.5404, 0.5489, 0.8153], ["Si", 0.4881, 0.9043, 0.6315], ["O", 0.022, 0.8906, 0.6713], ["O", 0.1006, 0.1137, 0.4456], ["O", 0.4134, 0.3991, 0.4551], ["Mg", 0.4671, 0.9888, 0.8613], ["O", 0.3285, 0.68, 0.6697], ["O", 0.0513, 0.5802, 0.4672], ["O", 0.9686, 0.6417, 0.8622], ["O", 0.7396, 0.0088, 0.6911], ["O", 0.1106, 0.4329, 0.5693], ["O", 0.4699, 0.2946, 0.5246], ["Si", 0.6082, 0.7438, 0.5758], ["Si", 0.1614, 0.5068, 0.7478], ["O", 0.4497, 0.9164, 0.679], ["O", 0.7332, 0.7411, 0.4786], ["Si", 0.1419, 0.1541, 0.6677], ["O", 0.5252, 0.7985, 0.9599], ["O", 0.7289, 0.5142, 0.5021], ["O", 0.3585, 0.7067, 0.914], ["O", 0.043, 0.9136, 0.7553], ["O", 0.3753, 0.9412, 0.6032], ["O", 0.769, 0.7262, 0.8445], ["O", 0.8875, 0.8791, 0.9864], ["O", 0.1226, 0.6995, 0.6346], ["Si", 0.8115, 0.1741, 0.7901], ["O", 0.8778, 0.2798, 0.7657], ["Si", 0.2816, 0.7354, 0.7131], ["O", 0.2163, 0.4826, 0.6542], ["O", 0.6564, 0.4872, 0.8306], ["O", 0.3325, 0.0199, 0.8248], ["O", 0.6015, 0.9031, 0.8404], ["O", 0.5657, 0.3195, 0.8789], ["O", 0.0355, 0.4497, 0.7337], ["Si", 0.63, 0.768, 0.8434], ["Si", 0.467, 0.3655, 0.9115], ["Si", 0.0768, 0.6945, 0.4961], ["O", 0.1296, 0.0729, 0.7077], ["O", 0.8628, 0.4141, 0.8909], ["O", 0.9014, 0.7599, 0.6207], ["Si", 0.3931, 0.1121, 0.7944], ["O", 0.0666, 0.8912, 0.5905], ["Si", 0.0688, 0.0071, 0.5611], ["O", 0.4018, 0.9474, 0.9124], ["Si", 0.5607, 0.319, 0.6497], ["Si", 0.461, 0.9136, 0.7286], ["O", 0.0066, 0.0219, 0.9324], ["O", 0.6093, 0.1301, 0.9804], ["Si", 0.2931, 0.3863, 0.6802], ["O", 0.3904, 0.1622, 0.5828], ["O", 0.1436, 0.6419, 0.5353], ["O", 0.8755, 0.4178, 0.4451], ["O", 0.2083, 0.0604, 0.969], ["Si", 0.9029, 0.7646, 0.859], ["O", 0.1381, 0.6027, 0.9901], ["O", 0.5989, 0.8922, 0.7409], ["O", 0.8989, 0.8989, 0.4485], ["O", 0.2208, 0.2659, 0.6784], ["O", 0.426, 0.5586, 0.8479], ["Si", 0.6852, 0.1235, 0.9373], ["O", 0.2219, 0.8626, 0.707], ["O", 0.4791, 0.5091, 0.7729], ["Si", 0.9583, 0.8868, 0.9407], ["O", 0.562, 0.9533, 0.4878], ["Si", 0.3985, 0.8306, 0.9376], ["O", 0.7117, 0.1051, 0.762], ["O", 0.5194, 0.7715, 0.6139], ["O", 0.9833, 0.1097, 0.5789], ["O", 0.3777, 0.8894, 0.4452], ["O", 0.6374, 0.6216, 0.9979], ["O", 0.3007, 0.462, 0.5233], ["O", 0.922, 0.4842, 0.802], ["Si", 0.6832, 0.0833, 0.6536], ["O", 0.6385, 0.8745, 0.5585], ["O", 0.1418, 0.2222, 0.9153], ["O", 0.4033, 0.7759, 0.7388], ["O", 0.7811, 0.2287, 0.9356], ["O", 0.5903, 0.1348, 0.4378], ["O", 0.5731, 0.7006, 0.8837], ["O", 0.2606, 0.2561, 0.4847], ["Si", 0.646, 0.9829, 0.5266], ["Si", 0.7281, 0.5188, 0.6895], ["Si", 0.2395, 0.6155, 0.6371], ["O", 0.2785, 0.4356, 0.727], ["Si", 0.8159, 0.4038, 0.4906], ["O", 0.5952, 0.1894, 0.669], ["O", 0.1892, 0.4913, 0.7953], ["O", 0.2119, 0.0843, 0.6317], ["Si", 0.2068, 0.3541, 0.9104], ["O", 0.4739, 0.3047, 0.9562], ["O", 0.3142, 0.8502, 0.9798], ["O", 0.1356, 0.443, 0.8844], ["O", 0.5592, 0.6097, 0.4565], ["O", 0.7392, 0.2822, 0.4835], ["Si", 0.3619, 0.3526, 0.4988], ["O", 0.4281, 0.3642, 0.6643], ["O", 0.3429, 0.2376, 0.7822], ["O", 0.9198, 0.3919, 0.5237], ["O", 0.0619, 0.7927, 0.9527], ["O", 0.3399, 0.3282, 0.8924], ["Si", 0.6137, 0.2039, 0.8539], ["O", 0.1867, 0.6455, 0.7334], ["O", 0.6407, 0.6224, 0.7014], ["O", 0.9137, 0.3239, 0.5994], ["O", 0.6007, 0.9941, 0.6265], ["O", 0.5193, 0.1425, 0.8233], ["O", 0.8019, 0.4663, 0.7283], ["Si", 0.4565, 0.6199, 0.8922], ["O", 0.4176, 0.0312, 0.7513], ["Si", 0.9071, 0.8996, 0.5007], ["O", 0.9411, 0.3638, 0.9697], ["O", 0.7482, 0.998, 0.9492], ["O", 0.8874, 0.8395, 0.9018], ["O", 0.0082, 0.1872, 0.6541], ["Si", 0.5126, 0.2138, 0.5635], ["O", 0.1654, 0.7847, 0.4722], ["Si", 0.2116, 0.5285, 0.5548], ["O", 0.9574, 0.8567, 0.8258], ["Si", 0.7161, 0.9772, 0.7391], ["Si", 0.8389, 0.6324, 0.6144], ["Mg", 0.344, 0.4035, 0.7863], ["O", 0.7139, 0.6634, 0.5931], ["O", 0.7352, 0.4493, 0.9576], ["O", 0.2071, 0.0428, 0.5549], ["Si", 0.0988, 0.9341, 0.7111], ["O", 0.2896, 0.5883, 0.5913], ["O", 0.8294, 0.5618, 0.6565], ["Si", 0.2977, 0.0581, 0.5934], ["Si", 0.9336, 0.9371, 0.7864], ["Mg", 0.0656, 0.5151, 0.8389], ["O", 0.7886, 0.9713, 0.5141], ["O", 0.4807, 0.5065, 0.9219], ["Si", 0.0313, 0.8111, 0.63], ["O", 0.574, 0.692, 0.8041], ["O", 0.818, 0.8964, 0.7596], ["O", 0.6585, 0.4121, 0.6644], ["O", 0.9134, 0.0745, 0.8002], ["Si", 0.6473, 0.6313, 0.4948], ["Si", 0.8355, 0.3653, 0.9343], ["O", 0.6205, 0.1084, 0.8932], ["O", 0.6045, 0.1101, 0.5469], ["Si", 0.9217, 0.1877, 0.6149]]}, "definitions": "The barrier for holes is the channel's valence edge less the insulator's, and that for electrons is the insulator's conduction edge less the channel's. By our own rule, the glass's valence edge passes over one filled level for every 20 anions, which in oxides usually puts it 0.2 to 0.7 eV under the highest, and with nitrogen can put it further. Its conduction edge passes over up to as many empty levels that are spread over fewer than ten atoms.", "run_times": ["r²SCAN and HSE06 on the channel's crystal in our DFT code (8 atoms): 227 s on 16 vCPUs (AMD EPYC).", "melt, quench and vibrations of the glass with PET-MAD, 6 runs (116 atoms): 1,085 to 1,237 s each on 4 vCPUs (Intel Xeon).", "r²SCAN relaxation of the glass in our DFT code, 6 runs (116 atoms): 180 to 485 s each on 16 vCPUs (AMD EPYC, Intel Xeon).", "levels of the glass in our DFT code, once with HSE06 and twice with dielectric-dependent PBE0, 6 runs (116 atoms): 208 to 313 s each on 16 vCPUs (AMD EPYC).", "melt and quench of the insulator on the channel with PET-MAD, 10 runs (243 atoms): 544 to 1,040 s each on 16 vCPUs (AMD EPYC, Intel Xeon).", "r²SCAN relaxation of the stack in our DFT code, 10 runs (243 atoms): 198 to 669 s each on 16 vCPUs (AMD EPYC, Intel Xeon)."]}